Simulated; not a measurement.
{"formula": "MnCoRuSn", "space_group": "F-43m", "property": "relaxed structure and formation energy", "method": {"name": "r²SCAN", "program": "dft", "known_error": "On magnetic metals in our tests, it missed measured formation enthalpies by 0.08 eV per atom and volumes by 2% on average. Its competing phases and elements may have used any of our builds. Put on one zero, their energies agreed within 0.13 meV per atom in nine of ten, but about one magnetic run in fifty ended in another state."}, "notes": ["A learned potential took the relaxation's first steps, and DFT finished it. No distortion of lower symmetry was looked for, except any that an order of spins or orbitals brings, so the crystal may be unstable against one.", "The values with spin–orbit coupling rest on a further run, with no atom moved and the spins started along c. All the others leave it out.", "The hull is built from a list of measured and predicted phases of these elements, in the same method. Most of those were relaxed by a learned potential and then loosely by DFT, which in a few left the potential's cell as it was.", "In our tests the cohesive energies of 22 transition metals missed by 0.4 eV per atom on average, and a compound carries its elements' errors in proportion.", "The states at the Fermi level are averaged over about 0.1 eV.", "Our list of phases has no other structure of this formula, so none was compared.", "r²SCAN puts the magnetic metals Cr, Fe and Co too low in energy beside many of their compounds, so one that has been made can seem unstable, most of all where that element is among its competing phases. In our tests, the formation energies of CoSb, Co₂P, Zr₂Co, HfCo₂, FeGe, FeSi and Cr₃Si lay about 0.1 to 0.2 eV per atom above measured ones, but those of Pt's alloys with Cr or Fe (CrPt₃, FePt, FePt₃ and Fe₃Pt) lay about as far below. r²SCAN puts grey tin, the reference for Sn, about 0.1 eV per atom too far below white tin, the metal (against the real difference in Mehl et al., arXiv:2010.07168). So a metal's formation energy can be about 0.1 eV too high for each Sn atom, as our fit to measured intermetallics also finds, with a wide scatter. That changes its energy above the hull only where elemental Sn is a competing phase.", "r²SCAN can give a metal moments that are too large, or that the real one lacks, and can choose the wrong order."], "caution": "Some of these results are doubtful; see the notes after them.", "values": {"formation_energy_eV_per_atom": -0.145, "energy_above_hull_meV_per_atom": 39, "cohesive_energy_eV_per_atom": 4.52, "band_gap_eV": 0.0, "states_at_fermi_level_per_eV_per_atom": 0.31, "unenhanced_sommerfeld_coefficient_mJ_per_K2_per_mol_of_atoms": 0.73, "density_g_per_cm3": 9.55, "volume_Å3_per_atom": 14.5, "magnetic_order": "antiferromagnetic", "kind_of_order_is_decided_in_this_method": true, "net_moment_μB_per_formula_unit": 0.0, "formation_energy_with_spin_orbit_eV_per_atom": -0.143, "band_gap_with_spin_orbit_eV": 0.0, "states_at_fermi_level_with_spin_orbit_per_eV_per_atom": 0.31, "dimensions_of_bonding": 3, "is_polar": false, "nearest_neighbours_Å": {"Co–Sn": 2.66, "Mn–Ru": 2.66}, "neighbours": {"Mn": "4 Ru at 2.66 Å, 4 Co at 2.66 Å and 6 Sn at 3.07 Å", "Co": "4 Sn at 2.66 Å, 4 Mn at 2.66 Å and 6 Ru at 3.07 Å", "Ru": "4 Mn at 2.66 Å, 4 Sn at 2.66 Å and 6 Co at 3.07 Å", "Sn": "4 Co at 2.66 Å, 4 Ru at 2.66 Å and 6 Mn at 3.07 Å"}, "lowest_mixture_of_other_formulas": [{"formula": "Ru2MnSn", "space_group": "Fm-3m", "share_of_atoms": 0.364, "formation_energy_eV_per_atom": -0.219, "structure_is_from": "the Materials Project"}, {"formula": "MnCo2", "space_group": "Cmmm", "share_of_atoms": 0.341, "formation_energy_eV_per_atom": -0.151, "structure_is_from": "our own calculations"}, {"formula": "Ru3Sn7", "space_group": "Im-3m", "share_of_atoms": 0.227, "formation_energy_eV_per_atom": -0.166, "structure_is_from": "the Materials Project"}, {"formula": "Mn2Co", "space_group": "I4/mmm", "share_of_atoms": 0.068, "formation_energy_eV_per_atom": -0.227, "structure_is_from": "our own calculations"}], "energy_above_that_mixture_meV_per_atom": 39}, "structure": {"cell": {"a": 6.145}, "sites": [["Mn", "4a", 0, 0, 0], ["Co", "4c", 0.25, 0.25, 0.25], ["Ru", "4d", 0.75, 0.75, 0.75], ["Sn", "4b", 0.5, 0.5, 0.5]], "relaxed_in": "r²SCAN", "before_relaxation": {"source": "a calculated one from the Open Quantum Materials Database", "space_group": "F-43m", "cell": {"a": 6.119}, "sites": [["Mn", "4a", 0, 0, 0], ["Co", "4c", 0.25, 0.25, 0.25], ["Ru", "4d", 0.75, 0.75, 0.75], ["Sn", "4b", 0.5, 0.5, 0.5]]}}, "notes_on_the_results": {"notes": ["The formation energy is relative to antiferromagnetic δ-Mn (lower in r²SCAN than its usual form), ferromagnetic fcc Co (lower in r²SCAN than its usual form), hcp Ru and grey Sn.", "In its magnetic order, a distortion shifts atoms by up to 0.04 Å, which is averaged out in the structure that is given."]}, "run_times": {"relaxation_and_ground_state": ["The learned potential PET-OMat, first guess at the structure, which DFT may not use (4 atoms): 8 s on 4 vCPUs (AMD EPYC).", "r²SCAN single point, 9 runs (spin-polarised): from 7 s (4 atoms, 6×6×6 k-mesh) to 36 s (8 atoms, 512 k-points, light settings) on 4 vCPUs (AMD EPYC), summing to 3.0 min.", "r²SCAN single point, 2 runs (spin-polarised): 12 s (8 atoms, 864 k-points) and 13 s (16 atoms, 256 k-points, light settings) on 16 vCPUs (AMD EPYC).", "r²SCAN relaxation (4 atoms, 9×9×9 k-mesh, spin-polarised, 5 steps): 14 s on 4 vCPUs (AMD EPYC).", "r²SCAN relaxation, 3 runs (spin-polarised): from 11 s (4 atoms, 15×15×15 k-mesh, 4 steps) to 39 s (16 atoms, 256 k-points, 6 steps) on 16 vCPUs (AMD EPYC), summing to 62 s.", "r²SCAN single point with band energies (8 atoms, 864 k-points, bands at 213 k-points, spin-polarised): 26 s on 16 vCPUs (AMD EPYC).", "r²SCAN single point with density of states (8 atoms, 196 k-points, 1,568-point k-mesh for the density of states, spin-polarised): 17 s on 16 vCPUs (AMD EPYC).", "r²SCAN+SOC single point with density of states (8 atoms, 196 k-points, 1,568-point k-mesh for the density of states): 91 s on 16 vCPUs (AMD EPYC).", "Together these used 73 vCPU-minutes."]}}